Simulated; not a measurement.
{"formula": "SrAu3Al2", "space_group": "Pnma", "property": "relaxed structure and formation energy", "method": {"name": "r²SCAN", "program": "our DFT code", "known_error": "On alloys and other crystals with few anions or none in our tests, it missed measured formation enthalpies by 0.05 eV per atom and volumes by 1.5% on average. Its competing phases and elements may have used one too. Put on one zero, their energies agreed within 0.13 meV per atom in nine of ten, but about one magnetic run in fifty ended in another state."}, "notes": ["A learned potential took the relaxation's first steps, and DFT finished it. No distortion of lower symmetry was looked for, except any that an order of spins or orbitals brings, so the crystal may be unstable against one.", "The values with spin–orbit coupling rest on a further run, with no atom moved. All the others leave it out. In our tests on six compounds, our DFT code and VASP differed by 0.01 eV per atom on average in the coupling's effect on the formation energy.", "The hull is built from a list of measured and predicted phases of these elements, in the same method. Most of those were relaxed by a learned potential and then loosely by DFT, which in a few left the potential's cell as it was.", "In our tests the cohesive energies of 22 transition metals missed by 0.4 eV per atom on average, and a compound carries its elements' errors in proportion.", "The states at the Fermi level are averaged over about 0.1 eV.", "A label such as Au1 counts that element's sites, in the structure's order.", "The formation energy is relative to fcc Sr (ferromagnetic in r²SCAN, unlike the real metal; the moments lower it by about 8 meV per atom), fcc Au and fcc Al.", "Our list of phases has no other structure of this formula, so none was compared."], "structure": {"cell": {"a": 13.21, "b": 5.512, "c": 6.904}, "sites": [["Sr", "4c", 0.0896, 0.25, 0.1538], ["Au", "4c", 0.2838, 0.25, 0.846], ["Au", "4c", 0.3069, 0.25, 0.4417], ["Au", "4c", 0.493, 0.25, 0.9068], ["Al", "8d", 0.1515, 0.4999, 0.6412]], "relaxed_in": "r²SCAN", "before_relaxation": {"source": "a calculated one from the Materials Project", "space_group": "Pnma", "cell": {"a": 13.332, "b": 5.494, "c": 7.023}, "sites": [["Sr", "4c", 0.0895, 0.25, 0.1531], ["Au", "4c", 0.2822, 0.25, 0.8479], ["Au", "4c", 0.3068, 0.25, 0.4415], ["Au", "4c", 0.4921, 0.25, 0.903], ["Al", "8d", 0.1509, 0.5007, 0.6425]]}}, "values": {"formation_energy_eV_per_atom": -0.698, "energy_above_hull_meV_per_atom": 0, "cohesive_energy_eV_per_atom": 3.91, "band_gap_eV": 0.0, "states_at_fermi_level_per_eV_per_atom": 0.39, "unenhanced_sommerfeld_coefficient_mJ_per_K2_per_mol_of_atoms": 0.92, "density_g_per_cm3": 9.68, "volume_Å3_per_atom": 20.95, "magnetic_order": "none", "formation_energy_with_spin_orbit_eV_per_atom": -0.724, "band_gap_with_spin_orbit_eV": 0.0, "states_at_fermi_level_with_spin_orbit_per_eV_per_atom": 0.39, "dimensions_of_bonding": 3, "is_polar": false, "nearest_neighbours_Å": {"Au–Al": 2.53, "Sr–Au": 3.29}, "neighbours": {"Sr": "11 Au at 3.29 to 4.08 Å, 8 Al at 3.69 to 3.88 Å and 2 Sr at 4.21 Å", "Au1": "4 Al (2 at 2.60 and 2 at 2.64 Å), 4 Au (1 at 2.80, 1 at 2.81 and 2 at 3.08 Å) and 3 Sr (1 at 3.33 and 2 at 3.49 Å)", "Au2": "4 Al (2 at 2.55 and 2 at 2.83 Å), 3 Au (1 at 2.81 and 2 at 3.08 Å) and 4 Sr (2 at 3.41, 1 at 3.49 and 1 at 3.79 Å)", "Au3": "4 Al (2 at 2.53 and 2 at 2.86 Å), 3 Au (1 at 2.80 and 2 at 3.05 Å) and 4 Sr (1 at 3.29, 2 at 3.44 and 1 at 4.08 Å) [1 more Au at 4.04 Å]", "Al": "6 Au at 2.53 to 2.86 Å, 2 Al at 2.75 and 2.76 Å and 4 Sr at 3.69 to 3.88 Å"}, "lowest_mixture_of_other_formulas": [{"formula": "Sr2Au6Al3", "space_group": "R-3c", "share_of_atoms": 0.733, "formation_energy_eV_per_atom": -0.702, "structure_is_by_analogy": true}, {"formula": "SrAu3Al4", "space_group": "P4/mmm", "share_of_atoms": 0.267, "formation_energy_eV_per_atom": -0.62, "structure_is_from": "Alexandria"}], "energy_above_that_mixture_meV_per_atom": -18}, "notes_on_the_results": {"notes": ["The relaxed crystal is itself among the listed phases, one from the Materials Project, and the Materials Project or the COD lists a sample in its space group.", "No lower state came from starting with parallel spins."]}, "run_times": {"relaxation_and_ground_state": ["The learned potential PET-MAD, first guess at the structure, which DFT may not use (24 atoms): 10 s on 4 vCPUs (AMD EPYC).", "Our DFT code, r²SCAN single point, 2 runs (24 atoms): 14 s (64 k-points, light settings) and 29 s (16 k-points, spin-polarised) on 4 vCPUs (AMD EPYC).", "Our DFT code, r²SCAN single point, 3 runs (24 atoms): from 15 s (64 k-points, spin-polarised, light settings) to 18 s (180 k-points) on 16 vCPUs (AMD EPYC), summing to 50 s.", "Our DFT code, r²SCAN relaxation, 2 runs (24 atoms): 19 s (80 k-points, 5 steps) and 30 s (180 k-points, 4 steps) on 16 vCPUs (AMD EPYC).", "Our DFT code, r²SCAN single point with band energies (24 atoms, 80 k-points, bands at 108 k-points): 30 s on 16 vCPUs (AMD EPYC).", "Our DFT code, r²SCAN single point with density of states (24 atoms, 64 k-points, 512-point k-mesh for the density of states): 28 s on 16 vCPUs (AMD EPYC).", "Our DFT code, r²SCAN+SOC single point with density of states (24 atoms, 64 k-points, 512-point k-mesh for the density of states): 1.9 min on 16 vCPUs (AMD EPYC).", "Together these used 76 vCPU-minutes."]}}